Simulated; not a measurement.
{"formula": "VWSb", "space_group": "I4/mmm", "property": "Mössbauer parameters", "of": {"nucleus": "121Sb"}, "method": {"name": "r²SCAN+rVV10", "program": "dft", "known_error": "In our tests its isomer shifts missed 16 measured ones by 0.5 mm/s on average, and its quadrupole couplings missed 83 measured ones of various elements, three of them Sb's, by 10% in the median."}, "notes": ["The parameters are for atoms at rest. Velocities are for the γ ray of 37.13 keV. The coupling is eQVzz, for the ground level's tabulated quadrupole moment Q of −543 mb (Stone, IAEA, INDC(NDS)-0833, 2021).", "The hyperfine field rests on the calculated magnetic order, leaves out its orbital and dipolar parts, and isn't given as a value. At Sb in Pd₂MnSb it was 15% too large (Phys. Rev. C 13, OSTI 7362589).", "The isomer shift is against InSb, from the density at the nucleus by a straight line that is fitted to the measured shifts of 16 sites. In our tests that line put InSb itself at +0.47 mm/s, and not at zero. How well it ranks similar crystals hasn't been tested.", "Spin–orbit coupling is left out, which can move the gradients at and beside W and Sb. In our tests it moved some heavy elements' by next to nothing, and Bi's in Bi₂Se₃ by over half.", "The gradients are those of the magnetic state, whose order, uneven filling of the orbitals or slight distortion can give a site a gradient or an asymmetry that the structure's symmetry forbids.", "The remaining notes are on the crystal's structure and ground state.", "r²SCAN+rVV10 can give a metal moments that are too large, or that the real one lacks, and can choose the wrong order."], "structure": {"cell": {"a": 3.192, "c": 22.545}, "sites": [["V", "4e", 0, 0, 0.1539], ["W", "4e", 0, 0, 0.2857], ["Sb", "4e", 0, 0, 0.4206]], "relaxed_in": "r²SCAN+rVV10", "starting_structure": "a calculated one from the Alexandria database"}, "values": {"sites": {"Sb": {"isomer_shift_mm_per_s": -1.87, "quadrupole_coupling_mm_per_s": 6.09, "Vzz_1e21_V_per_m2": -13.9, "asymmetry": 0, "Vzz_axis": "along c (towards a neighbouring W)", "contact_hyperfine_field_T": null}}}, "ground_state": {"method": "r²SCAN+rVV10", "program": "dft", "energy_above_hull_meV_per_atom": 147, "magnetic_order": "antiferromagnetic"}, "notes_on_the_results": {"notes": ["At Sb the calculation gives a contact hyperfine field of size 5.3 T.", "By Löwdin's projections, Sb's valence shell holds 1.74 s and 3.40 p electrons, of which the p orbital along the axis of Vzz holds 1.26 electrons, and the two across it 1.07 each on average. These counts move charge from anions to cations, so they compare only between sites with like neighbours, and to about 0.03 electron. In our tests an imbalance of under 0.2 electron followed the gradient poorly. In a few test crystals an s electron was worth about −19 mm/s of shift, and a p electron +1."]}, "run_times": {"this_property": ["r²SCAN+rVV10 single point with electric field gradients, 2 runs (12 atoms, spin-polarised): 44 s (484 k-points) and 79 s (784 k-points) on 16 vCPUs (AMD EPYC).", "r²SCAN+rVV10 single point (12 atoms, 512 k-points, spin-polarised): 48 s on 16 vCPUs (AMD EPYC).", "Together these used 46 vCPU-minutes."]}}